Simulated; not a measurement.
{"material": "amorphous In₅₄Zn₃₃Ga₁₃ oxide", "family": "amorphous oxide semiconductors", "design": {"base": "In", "second": "Zn", "second_percent": 33, "third": "Ga", "third_percent": 13, "fourth": null, "fourth_percent": 0}, "nominal_atomic_percent": {"Ga": 5.57, "In": 23.13, "O": 57.17, "Zn": 14.13}, "method": "The learned potential PET-MAD-S 1.6 cooled 6 melts of about 99 atoms (starting temperature 3200 to 3500 K) at 70 to 220 K/ps, with its pressure corrected to DFT's, to 45% of their starting temperature, and then to 300 K in a few ps. r²SCAN+rVV10 then relaxed each glass's atoms and volume at 0 K. Springs kept the hot anions from pairing. So fast a quench leaves more disorder than a real glass has, and the composition may really crystallise or unmix. VASP then calculated the cells in r²SCAN+rVV10 at one k-point, without spin. A cell counts as relaxed if no force is over 0.15 eV/Å. A learned potential proposes how the ions follow a strain or a field, and directions in which it slides are pinned. That can leave one cell's modulus a fifth too high. The moduli are Voigt's averages, an upper bound. Neighbours are counted within 1.32 times the cation's usual distance to its three nearest anions, and their means are over the cations. The mean bond length averages each kind of bond's median. The formation energy is from the elements' crystals and molecules, whose runs had their own cutoff and k-meshes, with no correction. The electrons' responses are plain r²SCAN's. ε∞ is from our DFT code, by perturbation theory on a 3×3×3 mesh, with the cells as VASP had relaxed them. The ions' part of κ is VASP's, with Born charges from a finite field at one k-point. The spectrum is VASP's, of independent electrons on a 3×3×3 mesh, with the empty bands raised by HSE06's shift. Tauc's line is fitted where α is 30,000 to 200,000 per cm, and no gap is given where it ends well below the cells' lowest transitions. The index is at 633 nm, from our DFT code's ε∞, with that spectrum's dispersion.", "check_against_measurements": {"summary": "Against measurements on dense films and bulk glasses of oxides and oxynitrides, this method's mean error, and its root-mean-square error in a change, were: density 1% low and 5% (45 cases); Young's modulus 18% low and 21% (29 cases); index 1% high and 3% (34 cases); dielectric constant κ 3% low and 37% (76 cases); Tauc gap 13% low and 23% (31 cases, and 1 with no value). Over amorphous materials of all sorts, they were 1% high and 2% for 50 bond lengths, and 1% high and 13% for 53 coordination numbers. No formation energy or thermal conductivity was compared. Those cases had ε∞ from VASP's finite field at one k-point, so the index and κ with our DFT code's ε∞ haven't been compared with measurements.", "properties": {"density": {"bar": "met", "least_change_taken_as_resolved": "12%"}, "Young's modulus": {"bar": "missed, with an error in a change of 21% (23% among films), against a bar of 11% and 64% for predicting no change", "least_change_taken_as_resolved": "26%"}, "refractive index": {"bar": "missed, with an error in a change of 4.1% among films, against a bar of 3.5% and 19% for predicting no change", "least_change_taken_as_resolved": "7%"}, "dielectric constant κ": {"bar": "missed, with an error in a change of 37% (45% among films), against a bar of 15% and 90% for predicting no change", "least_change_taken_as_resolved": "57%"}, "mean bond length": {"bar": "missed, with an error in a change of 2.7% among films, against a bar of 2% and 22% for predicting no change", "least_change_taken_as_resolved": "4%"}, "mean coordination number": {"bar": "missed, with an error in a change of 13% (15% among films), against a bar of 10% and 69% for predicting no change", "least_change_taken_as_resolved": "17%"}}}, "density_g_per_cm3": {"mean": 6.375, "standard_error": 0.008, "cells": 6}, "youngs_modulus_gpa": {"mean": 97.661, "standard_error": 4.948, "cells": 6}, "refractive_index": {"mean": 2.174, "standard_error": 0.004, "cells": 4}, "static_dielectric_constant": {"mean": 16.484, "standard_error": 0.774, "cells": 4}, "mean_coordination": {"mean": 5.043, "standard_error": 0.015, "cells": 6}, "mean_bond_length_angstrom": {"mean": 2.081, "standard_error": 0.003, "cells": 6}, "formation_energy_ev_per_atom": {"mean": -1.731, "standard_error": 0.006, "cells": 6}, "reuss_lower_bound_on_youngs_modulus_gpa": 87.49, "neighbours": {"Ga": {"O": {"number": 4.364, "median_distance_angstrom": 1.873}}, "In": {"O": {"number": 5.562, "median_distance_angstrom": 2.158}}, "O": {"Ga": {"number": 0.425, "median_distance_angstrom": 1.873}, "In": {"number": 2.248, "median_distance_angstrom": 2.158}, "Zn": {"number": 1.106, "median_distance_angstrom": 2.005}}, "Zn": {"O": {"number": 4.464, "median_distance_angstrom": 2.005}}}, "notes_on_the_results": {"remarks": ["1 of the 6 melts showed Bragg peaks at first, and ended amorphous only when cooled again, faster.", "HSE06's highest filled and lowest empty levels at Γ, which may be a defect's, lie 2.26, 2.29, 2.32, 2.08 eV apart in the cells. It puts the six levels on each side of the gap 1.17 eV further apart, on average, than r²SCAN does.", "No Tauc gap is given, since the fitted line ends below the cells' lowest transitions.", "The cells' own indices are 2.184, 2.174, 2.170, 2.167, and those cells' mean density is 6.369 g/cm³."]}, "run_times": ["r²SCAN response to a field in our DFT code, 4 runs (98 to 103 atoms): 27 to 31 s each on one H100."]}